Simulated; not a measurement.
{"formula": "C7H13FeNO9", "space_group": "P-1", "property": "magnetic ground state among collinear orders", "method": {"name": "r²SCAN+U+rVV10 (U = 2.5 eV on Fe)", "program": "dft", "known_error": "On oxides and halides with a U in our tests, it told rightly whether a magnet has a net moment or is an antiferromagnet in 158 of 184, missed measured ordered moments by 0.3 μB on average, and gave an order to 10 of 11 that really have none. Its competing phases and elements may have used one too. Put on one zero, their energies agreed within 0.13 meV per atom in nine of ten, but about one magnetic run in fifty ended in another state."}, "notes": ["The moments are spins alone, and a site's is that within a sphere whose radius is about 0.4 of its atom's shortest bond.", "A label such as Fe1 counts that element's sites, in the structure's order.", "In our tests on oxides, the gap in r²SCAN with a U missed measured ones by 0.5 eV on average, and was about as often too wide as too narrow."], "caution": "Some of these results are doubtful; see the notes after them.", "values": {"magnetic_order": "ferrimagnetic", "kind_of_order_is_decided_in_this_method": false, "net_moment_μB_per_formula_unit": 0.0, "site_moments_μB": {"Fe1": 3.47, "Fe2": -3.52}, "list_of_orders": [{"order": "spins opposed in all of the Fe1–Fe2 pairs at 5.20 Å, all at 6.13 Å, none of the Fe1–Fe1 pairs at 6.99 Å and all at 9.02 Å", "energy_meV_per_magnetic_atom": -0.2}, {"order": "spins opposed in all of the Fe1–Fe2 pairs at 5.20 Å, none at 6.13 Å, all of the Fe1–Fe1 pairs at 6.99 Å and all at 9.02 Å", "energy_meV_per_magnetic_atom": -0.1}, {"order": "spins opposed in all of the Fe1–Fe2 pairs at 5.20 Å, none at 6.13 Å, all of the Fe1–Fe1 pairs at 6.99 Å and none at 9.02 Å", "energy_meV_per_magnetic_atom": -0.1}, {"order": "the ground state's order (spins opposed in all of the Fe1–Fe2 pairs at 5.20 Å, all at 6.13 Å, none of the Fe1–Fe1 pairs at 6.99 Å and none at 9.02 Å)", "energy_meV_per_magnetic_atom": -0.1}, {"order": "parallel spins", "energy_meV_per_magnetic_atom": 0}]}, "structure": {"cell": {"a": 6.989, "b": 9.016, "c": 8.962, "alpha": 89.27, "beta": 99.72, "gamma": 107.84}, "sites": [["N", "2i", 0.1031, 0.2483, 0.9666], ["H", "2i", 0.01, 0.5459, 0.3334], ["H", "2i", -0.0702, 0.1417, 0.302], ["H", "2i", 0.0677, 0.772, 0.5518], ["H", "2i", 0.2276, 0.672, 0.8381], ["H", "2i", 0.202, 0.1466, 0.4963], ["H", "2i", 0.3548, 0.566, 0.4464], ["H", "2i", 0.3479, 0.049, 0.8759], ["H", "2i", 0.2854, 0.336, 0.1722], ["H", "2i", 0.304, 0.8889, 0.9539], ["H", "2i", 0.3845, 0.4927, 0.6058], ["H", "2i", 0.4224, 0.7387, 0.6338], ["H", "2i", 0.3807, 0.2141, 0.6349], ["H", "2i", 0.4024, 0.1233, 0.265], ["Fe", "1a", 0, 0, 0], ["Fe", "1f", 0.5, 0, 0.5], ["C", "2i", 0.0186, 0.2817, 0.8287], ["C", "2i", 0.0599, 0.4322, 0.7784], ["C", "2i", 0.1337, 0.8539, 0.2635], ["C", "2i", 0.1912, 0.5534, 0.875], ["C", "2i", 0.2255, 0.3654, 0.0599], ["C", "2i", 0.273, 0.5209, 0.0196], ["C", "2i", 0.4048, 0.6503, 0.1311], ["O", "2i", 0.021, 0.2175, 0.3794], ["O", "2i", 0.1582, -0.0115, 0.2099], ["O", "2i", 0.2366, 0.9573, 0.8954], ["O", "2i", 0.2326, 0.8281, 0.3853], ["O", "2i", 0.3052, 0.1192, 0.5712], ["O", "2i", 0.3264, 0.5657, 0.5487], ["O", "2i", 0.433, 0.7878, 0.0892], ["O", "2i", 0.4579, 0.8462, 0.6787], ["O", "2i", 0.4772, 0.6137, 0.2602]], "relaxed_in": "r²SCAN+U+rVV10 (U = 2.5 eV on Fe)", "starting_structure": "a measured one from the Crystallography Open Database"}, "ground_state": {"method": "r²SCAN+U+rVV10", "program": "dft", "energy_above_hull_meV_per_atom": 100}, "notes_on_the_results": {"notes": ["By their coarse meshes of k-points, the list's energies can be several meV off.", "The lowest orders that were compared lie within 1 meV per magnetic atom of each other, so in this method the crystal would order only below about 10 K, if at all, unless other pairs of spins couple more strongly.", "Its volume ends 7% smaller and its cell's c ends 8% shorter than in the measured structure from which it began. The calculation leaves out thermal and zero-point expansion.", "The magnetic order is undecided, since the lowest states are too close to rank with confidence. One of them has a net moment of 4.0 μB per formula unit, and the values are for another. Its opposed Fe moments are equal, as in an antiferromagnet, and it counts as ferrimagnetic only because no symmetry relates their sites. Spins are opposed in all of the Fe1–Fe2 pairs at 5.20 Å and in all at 6.13 Å.", "No state is clearly lower than this one, of those found from 18 collinear starts. The list's distances and energies, per Fe, are from rougher runs with fewer k-points, on the structure relaxed from parallel spins. With the full k-points, and relaxed only where that promised a gain, this state lies 0.1 meV per Fe below parallel spins. Relaxing this order promised next to no gain, so its structure is the one to which the parallel start relaxed. The list leaves out further states, from −0.1 up.", "The electrons with a U may settle in several states, and this is the lowest that a search found in this cell."]}}